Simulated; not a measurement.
{"formula": "Sr2MgSi2O7", "space_group": "P2_1/c", "property": "orbital make-up of the electronic states", "method": {"name": "r²SCAN, with Löwdin's projections of the states", "program": "our DFT code", "known_error": "In our tests on 61 crystals, our DFT code and VASP agreed within 0.05 eV on a centre and 1 point on a share nine times in ten, but another choice of orbitals often changes a share by 10 to 60% of itself, and typically moves a centre by 0.1 eV, or by 0.3 for an early metal's d and 0.7 for a metal's p."}, "notes": ["Our DFT code projects the states on free atoms' orbitals, made orthogonal by Löwdin's method, and our own script averages over energy, so counts and shares are approximate.", "A shell's centre is the mean energy of the middle 80% of its filled states, over all its element's atoms, and its marks are the means around their 10% and 90% points. Its count includes its share of the bonds, so a formally empty shell has one too.", "What a shell has below the lowest energy that is counted, as in the 2s bands of N, O and F, is left out, so its count can be short.", "Energies are from the valence-band top, and states are counted down to −12 eV. A shell may have gaps between its marks, so its centre is a mean and needn't be a level. Weight in a distant band can pull a mark far out, and the centre too.", "The shares of the highest filled and the lowest empty state are means over any states that are degenerate with them. Those within 0.3 eV can differ, since a flatter band nearby can outweigh that state.", "The empty d shell of Sr is projected on for the shares, and not for the counts.", "The d shell of Sr is wide enough to take in part of the neighbours' states, so its weight in the filled states can be too high.", "The remaining notes are on the crystal's structure and ground state.", "The gap in r²SCAN is typically 20 to 30% too narrow, by our tests."], "caution": "Some of these results are doubtful; see the notes after them.", "structure": {"cell": {"a": 9.486, "b": 7.934, "c": 10.288, "beta": 122.86}, "sites": [["Sr", "4e", 0.0675, 0.0368, 0.2646], ["Sr", "4e", 0.4282, 0.732, 0.9547], ["Mg", "4e", 0.2768, 0.1148, 0.6606], ["Si", "4e", 0.1185, 0.7231, 0.0364], ["Si", "4e", 0.3499, 0.0353, 0.138], ["O", "4e", 0.062, 0.1935, 0.6243], ["O", "4e", 0.1234, 0.7251, 0.1954], ["O", "4e", 0.1845, 0.5878, 0.516], ["O", "4e", 0.2433, 0.5848, 0.0341], ["O", "4e", 0.3177, 0.2143, 0.0506], ["O", "4e", 0.3591, 0.0484, 0.2997], ["O", "4e", 0.486, 0.0501, 0.8467]], "relaxed_in": "r²SCAN", "starting_structure": "a calculated one from the Alexandria database"}, "values": {"filled_shells": {"Si 3p": {"electrons_per_atom": 0.9, "centre_eV": -3.5, "lower_mark_eV": -5.5, "upper_mark_eV": -1.8}, "O 2p": {"electrons_per_atom": 5.3, "centre_eV": -1.94, "lower_mark_eV": -4.5, "upper_mark_eV": -0.3}}, "shares_within_0.3_eV_of_the_valence_band_top_percent": {"O 2p": 96, "Sr 4d": 2, "the rest": 2}, "shares_within_0.3_eV_of_the_conduction_band_bottom_percent": {"Sr 4d": 5, "O 2p": 3, "Si 3p": 1, "the rest": 91}, "shares_of_the_highest_filled_state_percent": {"O 2p": 97, "Sr 4d": 1, "the rest": 2}, "shares_of_the_lowest_empty_state_percent": {"Sr 4d": 4, "O 2p": 1, "Si 3p": 1, "the rest": 94}}, "ground_state": {"method": "r²SCAN", "program": "our DFT code", "energy_above_hull_meV_per_atom": 23, "magnetic_order": "none"}, "notes_on_the_results": {"notes": ["The rest of the states lies in shells that aren't named, such as most elements' outer s, or in no orbital, as between the atoms. At the conduction-band bottom it is so large that the named shells are a poor description. Most metals' empty p shells aren't projected on, so their neighbours' counts and shares take in part of that weight.", "The remaining notes are on the crystal's structure and ground state.", "The crystal lies 23 meV per atom above another structure of this formula, a measured one (COD 4317123) in space group P-42_1m."]}, "run_times": {"this_property": ["Our DFT code, r²SCAN single point with density of states, 2 runs (48 atoms, 36 k-points, 7×7×7 k-mesh for the density of states): 1.8 min each on 16 vCPUs (AMD EPYC).", "Of these, the runs added for the analysis of the shells (methods run: r²SCAN) used 28 vCPU-minutes.", "Of these, the runs added for the analysis of the band edges (methods run: r²SCAN) used 29 vCPU-minutes.", "A calculation may also rest on runs that weren't added for it."]}}